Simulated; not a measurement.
{"formula": "TlBa2PrCu2O7", "space_group": "P4/mmm", "property": "surface energy and band edges", "of": {"face": "(1 0 0)", "terminations": ["Tl0.5O (out of TlCu2O4), with Ba2PrO3 at 1.95 Å beneath it as cut", "Tl0.5Cu2O3 (out of TlCu2O4), with Ba2PrO3 at 1.95 Å beneath it as cut"]}, "method": {"name": "r²SCAN on a slab", "program": "our DFT code", "known_error": "Magnets with a gap are untested, and on ten faces of other crystals ionisation energies were on average 0.8 eV too low in r²SCAN and 0.4 eV off in HSE06, and up to 1.7 and 1.1 too low."}, "notes": ["The slab was started in the crystal's magnetic order, and no other was tried at the face.", "The moments are sizes, for each element's outermost atoms, however deep those lie. Each is within a sphere whose radius is about 0.4 of its atom's shortest bond, so a change in that bond at the face changes the value by that alone.", "The cut shares one plane's atoms unevenly between the two sides, and a face that ends in a whole plane can have very different values.", "The cut breaks 12.2 Ba–O (2.80 to 2.94 Å), 4.1 Cu–O (1.95 Å), 4.1 Pr–O (2.49 Å) and 4.1 Tl–O (2.75 Å) bonds per nm², besides 2.0 Cu–O (2.54 Å) contacts, for the two new faces together.", "The slab's two sides differ, so its energy and stress are their means, and any pair of numbers is in the order of the terminations.", "The slab's atoms weren't shaken in DFT, so any distortion that orders the orbitals at the face may have been missed. In our tests with a U on six faces whose ions have a choice of orbitals, shaking lowered two surface energies, by 12 and 23%.", "The band edges leave out the 4f levels of Pr, which may really lie in the gap and set the ionisation energy or the affinity.", "The slab is bare and stoichiometric. A learned potential (PET-OMat) chose its cut and starting positions, from which r²SCAN relaxed it, with its middle held. A reconstruction may have been missed.", "The remaining notes are on the crystal's structure and ground state.", "Pr is calculated as trivalent, with its 4f electrons held in the core, so their moment and levels are left out. Its PAW file is pslibrary's, regenerated with an added f projector that was set by agreement with VASP.", "Pr's filled 4f level can really lie above the anions' bands, and narrow the gap greatly.", "The ground state's values with spin–orbit coupling are our DFT code's without it, plus the changes that VASP finds in r²SCAN, since our DFT code can't add it with our PAW files that hold 4f electrons in the core.", "r²SCAN can choose the wrong magnetic order, or give one to a crystal that really has none."], "caution": "Some of these results are doubtful; see the notes after them.", "values": {"mean_surface_energy_J_per_m2": null, "ionisation_energy_eV": [4.28, 5.57], "electron_affinity_eV": [3.92, 5.21], "mean_tensile_surface_stress_averaged_over_directions_N_per_m": 0.9, "outer_atoms_move_out_from_slab_middle_A": [{"Tl": -0.6, "O": -0.35}, {"Tl": -0.43, "Cu": -0.05, "O": {"least": -0.27, "greatest": -0.02}}], "moment_within_spheres_of_topmost_atoms_μB": [{"Cu": 0.5}, {"Cu": 0.47}], "their_moment_within_spheres_in_the_crystal_μB": [{"Cu": 0.49}, {"Cu": 0.49}]}, "structure": {"cell": {"a": 3.892, "c": 12.68}, "sites": [["Tl", "1a", 0, 0, 0], ["Ba", "2h", 0.5, 0.5, 0.2034], ["Pr", "1d", 0.5, 0.5, 0.5], ["Cu", "2g", 0, 0, 0.3638], ["O", "1c", 0.5, 0.5, 0], ["O", "2g", 0, 0, 0.1636], ["O", "4i", 0, 0.5, 0.3771]], "relaxed_in": "r²SCAN", "starting_structure": "a calculated one from the Open Quantum Materials Database", "slab": {"atoms": 130, "thickness_A": 19.5, "surface_cell": {"a": 7.78, "b": 12.68, "gamma": 90.0}}}, "ground_state": {"method": "r²SCAN", "program": "our DFT code", "energy_above_hull_meV_per_atom": 0, "magnetic_order_without_4f_moments": "antiferromagnetic"}, "notes_on_the_results": {"notes": ["Relaxed in a learned potential, the crystal would itself distort in this face's cell. That may have lowered the surface energy by up to 0.09 J/m², so it isn't given as a value. The slab's free planes may have distorted too, so its other values are less sure.", "A calculation of the band edges in HSE06 failed.", "The values leave out spin–orbit coupling, which takes the crystal's gap from 0.36 to 0.34 eV, and can move both band edges.", "The remaining notes are on the crystal's structure and ground state.", "Without a U, the gap in r²SCAN of a compound with moments on an open d shell can be several times too narrow."]}, "run_times": {"this_property": ["The learned potential PET-OMat, first guess at the structure, which DFT may not use (26 atoms): 8 s on 4 vCPUs (Intel Xeon).", "The learned potential PET-OMat, screening and relaxations of candidate slabs, 7 runs: from 11 s (at most 96 atoms) to 6.1 min (at most 200 atoms, 9 faces) on 16 vCPUs, summing to 15 min.", "Our DFT code, r²SCAN relaxation in a fixed cell, 9 runs (spin-polarised, cell with vacuum): from 1.8 min (78 atoms, 6 k-points, 7 steps) to 24 min (156 atoms, 15 k-points, 9 steps) on 16 vCPUs, summing to 81 min.", "Our DFT code, r²SCAN relaxation in a fixed cell (130 atoms, 15 k-points, spin-polarised, cell with vacuum, 6 steps): 11 min on 32 vCPUs (Intel Xeon).", "Our DFT code, r²SCAN single point, 23 runs (spin-polarised): from 31 s (26 atoms, 108 k-points) to 27 min (156 atoms, 28 k-points, cell with vacuum) on 16 vCPUs, summing to 2.4 h.", "Our DFT code, r²SCAN single point, 4 runs (130 atoms, spin-polarised, cell with vacuum): from 6.3 min to 16 min (both of those: 28 k-points) on 32 vCPUs (AMD EPYC), summing to 43 min.", "Our DFT code, r²SCAN single point with band energies, 3 runs (spin-polarised): from 31 s (26 atoms, 64 k-points, bands at 1 k-point) to 10 min (130 atoms, 12 k-points, bands at 14 k-points, cell with vacuum) on 16 vCPUs, summing to 16 min.", "Our DFT code, r²SCAN single point with band energies (26 atoms, 16 k-points, bands at 1 k-point, spin-polarised): 33 s on 4 vCPUs (Intel Xeon).", "Our DFT code, HSE06 single point with band energies (26 atoms, 16 k-points, bands at 1 k-point, spin-polarised): 6.5 min on 16 vCPUs (Intel Xeon).", "Our DFT code, HSE06 single point, with its SCF unconverged (78 atoms, 6 k-points, spin-polarised, cell with vacuum): 27 min on 32 vCPUs (Intel Xeon).", "Our DFT code, HSE06 single point, unfinished (78 atoms, 6 k-points, spin-polarised, cell with vacuum): 20 h on 32 vCPUs (Intel Xeon).", "Together these used 753 vCPU-hours.", "These runs were for 7 cuts of its faces together."]}}